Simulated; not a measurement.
{"formula": "LuNi0.25Rh0.75O3", "space_group": "P2_1/c", "property": "random alloy", "of": {"alloy": "LuNi1-xRhxO3", "x": 0.75}, "method": {"name": "r²SCAN+U (U = 2.4 eV on Ni) on a special quasirandom cell of 80 atoms, at 0 K and without the entropy of mixing", "program": "The DFT code, and icet 4.0 for the arrangement", "known_error": "We have no test on such alloys, and in our tests on eight alloys of two metals, the mixing energy missed the measured or fitted one by 17 meV per atom on average, and by 48 in Cu–Au."}, "notes": ["In our tests two codes' mixing energies differed by up to 1.3 meV per atom, which here would be 0.03 eV in the interaction parameter.", "r²SCAN+U can choose the wrong magnetic order for an end member, or give one to a crystal that really has none.", "Spin–orbit coupling is left out, though it is strong on Rh, and can change or remove the moments, and with them the order and any gap.", "The cell holds only 4 Ni atoms, so it is a rough stand-in for a random alloy.", "The distances are means over each shared site's 6 nearest atoms.", "Ni is spread evenly over 2 kinds of site, though real atoms may prefer one.", "The formation energy is relative to hcp Lu (ferromagnetic in r²SCAN, unlike the real metal; the moments lower that metal by about 25 meV per Lu atom), Ni's fitted energy, fcc Rh and O₂'s fitted energy."], "caution": "Some of these results are doubtful; see the notes after them.", "structure": {"cell": {"a": 5.179, "b": 5.639, "c": 9.128, "beta": 124.43}, "sites": [["Lu", "4e", 0.2228, 0.081, 0.7497], [{"Ni": 0.25, "Rh": 0.75}, "2a", 0, 0, 0], [{"Ni": 0.25, "Rh": 0.75}, "2d", 0.5, 0, 0.5], ["O", "4e", 0.1154, 0.1897, 0.4358], ["O", "4e", 0.2559, 0.6903, 0.4352], ["O", "4e", 0.3847, 0.0542, 0.25]], "relaxed_in": "r²SCAN+U", "starting_structure": "one between the relaxed LuNiO3 and LuRhO3, both begun in the structure of LuNiO3, which is a measured one from the Crystallography Open Database"}, "values": {"mixing_energy_meV_per_atom": -13.7, "interaction_parameter_eV_per_shared_site": -0.366, "formation_energy_eV_per_atom": -2.508, "net_spin_moment_μB_per_atom": 0.05, "mean_sizes_of_spin_moments_in_atomic_spheres_μB": {"Ni": 1.63, "Rh": 0.15}, "density_g_per_cm3": 9.51, "volume_Å3_per_atom": 10.99, "volume_above_vegards_law_percent": 1.2, "mean_nearest_neighbour_distances_Å": {"Ni–O": 2.05, "Rh–O": 2.03}}, "ground_state": {"method": "r²SCAN+U", "program": "dft", "energy_above_hull_meV_per_atom": 14}, "notes_on_the_results": {"notes": ["The cell has no gap in r²SCAN+U, so HSE06 wasn't run.", "By a learned potential, LuRhO3 would distort in this structure and gain 1 meV per atom. Its energy and volume leave that out, while the alloy's cell was free to distort, so the mixing energy may be too low, and the departure from Vegard's law may be the distortion's.", "Among measured and predicted phases the hull is of LuRhO3 (Pnma), Lu2Rh2O7 (Fd-3m), Lu2O3 (Ia-3) and NiO (Fm-3m), and lies 28 meV per atom below the end members in this structure, from which the mixing energy is taken.", "The mixing energy takes the end members on the cell's own k-points, and would be −13.7 meV per atom with them on their usual meshes. In our tests on small cells of metals, the k-points left errors of up to 4 meV per atom in the mixing energy.", "The cell's spins were started in the ferromagnetic order that was found for LuNiO3, with its ions' orbitals filled as in the end members. No other start was tried, so a lower state may exist, and a real alloy's spins may be disordered. The mixing energy is taken from each end member's own lowest state, which for LuRhO3 has no moments.", "Of its spins, 3 of the 3 on Rh ended against the net moment, and none had turned over.", "The cell comes out as a metal with its U, which suits insulators: a U favours moments, and an order of charges or orbitals that would open a gap can be missed.", "The structure is the supercell's average, in LuNiO3's symmetry, and the atoms lie up to 0.20 Å from its sites. A learned potential took the relaxation's first steps, and DFT finished it."]}, "run_times": {"this_property": ["r²SCAN+U single point, 21 runs (20 atoms): from 13 s (24 k-points, spin-polarised, light settings) to 46 s (48 k-points, spin-polarised) on 4 vCPUs (AMD EPYC), summing to 10 min.", "r²SCAN+U single point, 22 runs (spin-polarised): from 13 s (20 atoms, 96 k-points, light settings) to 87 s (40 atoms, 96 k-points) on 16 vCPUs (AMD EPYC), summing to 14 min.", "r²SCAN+U search for the lowest filling of the orbitals, 4 runs (20 atoms, 12 k-points, spin-polarised, light settings): 22 to 46 s each on 4 vCPUs (AMD EPYC), summing to 2.5 min.", "r²SCAN+U relaxation, 8 runs (spin-polarised): from 15 s (20 atoms, 54 k-points, 6 steps) to 3.6 min (40 atoms, 48 k-points, 12 steps) on 16 vCPUs (AMD EPYC), summing to 9.7 min.", "r²SCAN+U single point, 5 runs (spin-polarised, light settings): from 31 s (20 atoms, 96 k-points) to 2.2 min (40 atoms, 48 k-points) on 16 vCPUs (AMD EPYC), summing to 6.0 min.", "r²SCAN+U single point with band energies, 3 runs (20 atoms, 192 k-points, spin-polarised): from 26 s (bands at 15 k-points) to 43 s (bands at 201 k-points) on 16 vCPUs (AMD EPYC), summing to 1.8 min.", "The learned potential PET-MAD, first guess at the structure, which DFT may not use (20 atoms): 26 s on 4 vCPUs (Intel Xeon).", "r²SCAN single point, 2 runs (20 atoms, 48 k-points, spin-polarised): 32 to 36 s each on 4 vCPUs (AMD EPYC).", "r²SCAN single point (20 atoms, 500 k-points): 36 s on 16 vCPUs (Intel Xeon).", "r²SCAN relaxation, 3 runs (20 atoms): from 6 s (36 k-points, 5 steps) to 14 s (180 k-points, 2 steps) on 16 vCPUs (AMD EPYC), summing to 33 s.", "r²SCAN single point with band energies, 2 runs (20 atoms, 180 k-points): 17 s (bands at 53 k-points) and 22 s (bands at 113 k-points) on 16 vCPUs (AMD EPYC).", "The learned potential PET-OMat, relaxations of the shaken end members, with the choice of their supercell (80 atoms): 41 s on 4 vCPUs (Intel Xeon).", "icet and the learned potential PET-OMat, search for a special quasirandom structure, and its relaxation to start DFT from (80 atoms): 51 s on 4 vCPUs (AMD EPYC).", "r²SCAN+U relaxation, unconverged (80 atoms, 3×3×3 k-mesh, spin-polarised, 6 steps): 10 min on 16 vCPUs (AMD EPYC).", "r²SCAN+U relaxation (80 atoms, 3×3×3 k-mesh, spin-polarised, 3 steps): 6.3 min on 16 vCPUs (AMD EPYC).", "r²SCAN+U single point, 3 runs (spin-polarised): from 54 s (20 atoms, 500 k-points) to 16 min (80 atoms, 5×5×5 k-mesh) on 16 vCPUs (AMD EPYC), summing to 23 min.", "Together these used 20 vCPU-hours.", "Its runs, timed or not, include those on its pure end members."]}}